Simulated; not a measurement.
{"formula": "LaScGe", "space_group": "I4/mmm", "property": "phonon-limited electrical resistivity", "method": {"name": "An attempt at harmonic phonons and their coupling to each spin's electrons by linear response in PBEsol, without spin–orbit coupling, and then at the Boltzmann equation with the spins held as they came out, whose result our own script scales to the converged plasma energies", "program": "dft"}, "notes": ["Magnons and disorder of the spins are left out. They add to the resistivity and mix the two spins' currents, the more so the nearer the ordering temperature is, which isn't calculated here.", "These numbers are for spins that are held in order, which can itself make directions differ. If the real crystal orders only below 300 K, or not at all, then at 300 K its current isn't polarised, and any disordered moments may scatter more than the phonons do.", "It's in PBEsol since the DFT code's linear response in r²SCAN doesn't take magnets.", "The remaining notes are on the crystal's structure and ground state.", "r²SCAN can give a metal moments that are too large, or that the real one lacks, and can choose the wrong order."], "caution": "Some of these results are doubtful; see the notes after them.", "structure": {"cell": {"a": 4.371, "c": 16.376}, "sites": [["La", "4e", 0, 0, 0.1771], ["Sc", "4c", 0, 0.5, 0], ["Ge", "4e", 0, 0, 0.382]], "relaxed_in": "r²SCAN", "starting_structure": "a calculated one from the Materials Project"}, "values": {"resistivity_300K_microohm_cm": null}, "ground_state": {"method": "r²SCAN", "program": "dft", "energy_above_hull_meV_per_atom": 0, "magnetic_order": "ferromagnetic"}, "notes_on_the_results": {"notes": ["No value is given. PBEsol loses or turns 92% of its moments, so the response would be of another state than the ground state's. Either state may be the real one.", "Its moments change by 100% with the smearing and k-points of the linear response, so they are too fragile for it. The run's numbers follow all the same. They may be far off.", "The DFT code relaxed the crystal again in PBEsol, starting from the ground state's magnetic order, where its volume is 4.9% smaller. The moments within its atoms' spheres are 92% below the ground state's, and its net moment is 0.09 μB per formula unit, against the ground state's 1.01. Linear response gave its harmonic phonons and their coupling to each spin's electrons, on a mesh that stands for a supercell 12 Å wide.", "With the spins held as they came out, the Boltzmann equation gives a perfect crystal 109 μΩ cm from phonons at 300 K, as the inverse of its mean conductivity. It is 89.1 in the plane of a and b, and 193 along c. The mean free path, weighted by the current, is 1.69 nm. That is so short that a real crystal's resistivity would begin to saturate.", "Carriers, in PBEsol: those of each spin have a plasma energy of 1.84 eV and 0.72 states per eV per atom, with λ = 0.66 and λ_tr = 0.69. λ_tr counts each collision by how much it turns the current.", "The two spins conduct alike along every direction, so the current isn't polarised.", "By Drude's formula, the resistivity is scaled from the plasma energies on the Fermi surface's mesh to the converged ones. On half as many points along each axis of that mesh, it differs by up to 5%. For a spin that carries much of the current, the density of states on the mesh for the Fermi surface is 3% above the converged one, so λ is probably about as much too high. The phonons' own mesh wasn't refined. The phonons were calculated directly at none of the wavevectors that would double the primitive cell, so an instability there could be missed."], "on_the_method": {"known_error": "It leaves out magnons and disorder of the spins, and in our tests it gave 0.24 to 0.79 times the measured resistivities of seven magnets that are ordered at 300 K, and Fe's current a polarisation of 21%, against 77% measured in a film (arXiv:2412.20531). Those runs had passed the checks that this one failed."}}, "run_times": {"this_property": ["PBEsol single point, 2 runs (6 atoms, spin-polarised): 10 s (64 k-points) and 40 s (576 k-points) on 4 vCPUs (AMD EPYC).", "PBEsol relaxation (6 atoms, 243 k-points, spin-polarised, 6 steps): 37 s on 4 vCPUs (AMD EPYC).", "PBEsol DFPT electron–phonon coupling with its ground state and Boltzmann resistivity (6 atoms, 243 k-points, 9-point q-mesh, 4,608-point fine k- and q-mesh, spin-polarised): 16 min on 60 vCPUs (AMD EPYC).", "Together these used 16 vCPU-hours."]}}